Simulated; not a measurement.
{"formula": "NaInI4", "space_group": "P2_1/c", "property": "orbital make-up of the electronic states", "method": {"name": "r²SCAN+rVV10, with Löwdin's projections of the states", "program": "our DFT code", "known_error": "In our tests on 61 crystals, our DFT code and VASP agreed within 0.05 eV on a centre and 1 point on a share nine times in ten, but another choice of orbitals often changes a share by 10 to 60% of itself, and typically moves a centre by 0.1 eV, or by 0.3 for an early metal's d and 0.7 for a metal's p."}, "notes": ["Our DFT code projects the states on free atoms' orbitals, made orthogonal by Löwdin's method, and our own script averages over energy, so counts and shares are approximate.", "A shell's centre is the mean energy of the middle 80% of its filled states, over all its element's atoms, and its marks are the means around their 10% and 90% points. Its count includes its share of the bonds, so a formally empty shell has one too.", "Energies are from the valence-band top, and states are counted down to −17 eV. A shell may have gaps between its marks, so its centre is a mean and needn't be a level. Weight in a distant band can pull a mark far out, and the centre too.", "The shares of the highest filled and the lowest empty state are means over any states that are degenerate with them. Those within 0.3 eV can differ, since a flatter band nearby can outweigh that state.", "The rest of the states lies in shells that aren't named, such as most elements' outer s, or in no orbital, as between the atoms. Most metals' empty p shells aren't projected on, so their neighbours' counts and shares take in part of that weight.", "These states are calculated without spin–orbit coupling, which would split I 5p and In 5p.", "The remaining notes are on the crystal's structure and ground state.", "The gap of a halide in r²SCAN+rVV10 is typically 25 to 35% too narrow, by our tests.", "With spin–orbit coupling a gap in r²SCAN+rVV10 is usually too narrow, so it needn't be nearer the real one than the gap without."], "caution": "The crystal's structure or ground state is in some doubt; see the notes after the results.", "structure": {"cell": {"a": 8.474, "b": 7.546, "c": 15.389, "beta": 92.57}, "sites": [["Na", "4e", 0.1443, -0.001, 0.3718], ["In", "4e", 0.3021, 0.688, 0.0986], ["I", "4e", 0.0556, 0.6498, 0.6803], ["I", "4e", 0.1928, 0.1534, 0.5684], ["I", "4e", 0.3239, 0.6609, 0.4391], ["I", "4e", 0.4319, 0.2041, 0.2971]], "relaxed_in": "r²SCAN+rVV10", "starting_structure": "a measured one from the Crystallography Open Database"}, "values": {"filled_shells": {"In 5s": {"electrons_per_atom": 1.0, "centre_eV": -5.62, "lower_mark_eV": -12.0, "upper_mark_eV": -4.7}, "In 5p": {"electrons_per_atom": 1.6, "centre_eV": null, "lower_mark_eV": null, "upper_mark_eV": -1.6}, "I 5p": {"electrons_per_atom": 5.3, "centre_eV": -1.28, "lower_mark_eV": -2.9, "upper_mark_eV": -0.3}}, "shares_within_0.3_eV_of_the_valence_band_top_percent": {"I 5p": 99, "the rest": 1}, "shares_within_0.3_eV_of_the_conduction_band_bottom_percent": {"I 5p": 48, "In 5s": 43, "In 5p": 1, "the rest": 9}, "shares_of_the_highest_filled_state_percent": {"I 5p": 99, "the rest": 1}, "shares_of_the_lowest_empty_state_percent": {"I 5p": 41, "In 5s": 39, "In 5p": 1, "the rest": 19}}, "ground_state": {"method": "r²SCAN+rVV10", "program": "our DFT code", "energy_above_hull_meV_per_atom": 0, "magnetic_order": "none"}, "notes_on_the_results": {"notes": ["Part of In 5p lies far down, among the s bands, which pull its lower mark down to −11.5 eV, and can pull its centre too, which comes out at −4.62 eV, so neither is given as a value.", "The remaining notes are on the crystal's structure and ground state.", "The ground state's band edges weren't searched for again with spin–orbit coupling, so its gap with that may be too wide."]}, "run_times": {"this_property": ["Our DFT code, r²SCAN+rVV10 single point with density of states (24 atoms, 36 k-points, 224-point k-mesh for the density of states): 2.8 min on 16 vCPUs (AMD EPYC)."]}}